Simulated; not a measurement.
{"formula": "Ba3Sr2Ag3", "space_group": "Cmcm", "property": "plasma frequency and Fermi velocity", "method": {"name": "r²SCAN", "program": "The DFT code and BoltzTraP2 26.3.1", "known_error": "In our tests on 28 metals, its plasma frequencies missed the measured ones by 13% in the median and were mostly too high, most of all in the magnets Fe and FeSn, at 1.7 and 2.6 times the measured."}, "notes": ["BoltzTraP2 interpolated the bands from 420 irreducible k-points. The sums over the Fermi surface are at 300 K, without spin–orbit coupling. The plasma frequency is Drude's, unscreened. All electrons are taken to have one mean free path λ, which isn't calculated. Correlations that make electrons heavier are left out.", "These are the figures of the magnetic order that is given, and can change much with that order."], "caution": "The crystal's structure or ground state is in some doubt; see the notes after the results.", "structure": {"cell": {"a": 4.838, "b": 15.183, "c": 17.457}, "sites": [["Ba", "4c", 0, 0.1588, 0.25], ["Ba", "8f", 0, 0.4501, 0.1221], ["Sr", "8f", 0, 0.2721, 0.5817], ["Ag", "4c", 0, 0.8382, 0.25], ["Ag", "8f", 0, 0.0888, 0.0316]], "relaxed_in": "r²SCAN", "starting_structure": "a calculated one from the Alexandria database"}, "values": {"plasma_frequency_eV": 1.93, "rms_fermi_velocity_1e5_m_per_s": 2.7, "resistivity_times_mean_free_path_1e-16_ohm_m2": 39.4, "lowest_plasma_frequency_eV": 1.88, "highest_plasma_frequency_eV": 2.02, "resistivity_times_mean_free_path_along_best_axis_1e-16_ohm_m2": 34.0, "resistivity_times_mean_free_path_along_worst_axis_1e-16_ohm_m2": 43.4, "spin_polarisation_of_current_percent": -23}, "ground_state": {"method": "r²SCAN", "program": "dft", "energy_above_hull_meV_per_atom": 40, "magnetic_order": "ferromagnetic", "kind_of_order_is_decided_in_this_method": false}, "notes_on_the_results": {"notes": ["The plasma frequency is 2.02 eV along b, 1.89 along c and 1.88 along a, with a root mean square of 1.93.", "The resistivity times λ is 34.0 × 10⁻¹⁶ Ω m² along b, 42.1 along a and 43.4 along c, with a harmonic mean of 39.4.", "The mean plasma frequency is 1.20 eV for the majority spin and 1.51 eV for the minority spin, which add in squares. In these sums the two spins have 0.46 and 0.33 states per eV and atom, with root-mean-square velocities of 2.19 and 3.28 × 10⁵ m/s. With one relaxation time, the current's spin polarisation is 23%, in favour of the minority spin.", "The remaining notes are on the crystal's structure and ground state.", "The magnetic order is undecided, since a rougher run with opposed spins, which are slight within the atomic spheres, ended near or below parallel spins and wasn't followed up. DFT often gives a metal weak moments that the real one lacks, so this one's may not be real."]}, "run_times": {"this_property": ["r²SCAN single point with band energies, 7 runs (16 atoms, 180 k-points, spin-polarised): from 69 s (bands at 90 k-points) to 3.3 min (bands at 420 k-points) on 16 vCPUs, summing to 16 min.", "BoltzTraP2, band interpolation and Boltzmann transport, 4 runs (16 atoms): from 5 s (21 bands, 40 irreducible k-points) to 6 s (22 bands, 420 irreducible k-points) on 4 vCPUs (AMD EPYC), summing to 21 s.", "Together these used 4.2 vCPU-hours."]}}